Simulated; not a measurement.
{"material": "amorphous In₂₀Te₈₀", "nominal_atomic_percent": {"In": 20.0, "Te": 80.0}, "how_its_cells_were_made": "A learned potential (a NEP) cooled 6 melts of about 100 atoms (starting temperature 1200 K) at 0.7 K/ps, under 0.3 GPa, and another, PET-MAD, annealed them. VASP, in r²SCAN+rVV10 without spin, then relaxed each glass's atoms and volume at 0 K. The melts were cooled under a load, which was chosen to bring six trial glasses near their measured densities. So fast a quench leaves more disorder than a real glass has, and the composition may really crystallise or unmix.", "cells": 6, "density": {"method": "The volume that VASP's r²SCAN+rVV10 gave after the learned potential's quench.", "known_error": "It was about 4% under the measured density in 32 chalcogenide glasses and films.", "g_per_cm3": 5.73}, "thermal_conductivity": {"method": "Calculated by the harmonic theory of Allen and Feldman, in r²SCAN+rVV10 without spin, by our plane-wave PAW DFT code. That relaxed each cell's atoms again at its volume, to 0.003 eV/Å, and found its force constants by perturbation theory, at 300 eV and Γ. They were interpolated to 4×4×4 wavevectors, with the long-ranged forces of the Born charges. Those forces are left out in cells 1, 3, 4, 5 and 6, and the levels there are smeared by 0.05 eV. A mode's diffusivity sums its couplings to the others by the heat flux, and we gave that sum's delta function a Gaussian's standard deviation of 0.26 to 0.27 meV, which is four spacings of the lower half of the modes. The modes have Bose–Einstein statistics, and the structure is frozen at every temperature. Anharmonicity, the long free paths of sound waves, any electrons' heat and a film's interfaces are left out.", "known_error": "It usually reads low, and it failed its check on changes. For about 35 chalcogenide glasses and films at room temperature, it gave a median of about 0.75 of the measured value, and 0.6 to 1.15 for eight in ten. Most bulk selenides read about 0.7, as did Ge₂Sb₂Te₅, the best-measured film, while one laboratory's films and two Te-rich glasses mostly read high. It followed the changes among bulk Ge–Ga–Se glasses, but among like tellurides it did worse than assuming none. Other temperatures are unchecked, and many such glasses soften or crystallise below 600 K.", "numerical_tests": "In tests on about ten chalcogenide cells, another k-point moved the value at 300 K by up to 4%, and the recommended 500 eV by about 1% at most. Leaving out the Born charges' forces lowered it by 2 to 6%. VASP's force constants, with our own sum, gave 7% more in one cell. Twice the atoms moved GeSe₂'s by −1 ± 3%.", "at_300_k_w_per_m_k": 0.129, "its_standard_error_over_the_cells": 0.003, "by_cell_at_300_k_w_per_m_k": {"1": 0.126, "2": 0.135, "3": 0.129, "4": 0.134, "5": 0.133, "6": 0.118}, "thermal_diffusivity_at_300_k_mm2_per_s": 0.115, "by_temperature_w_per_m_k": {"100 K": 0.122, "150 K": 0.126, "200 K": 0.128, "250 K": 0.129, "300 K": 0.129, "400 K": 0.13, "500 K": 0.13, "600 K": 0.13}, "notes_on_the_results": {"cautions": ["Cell 4: Its response to a field was very uneven, or off by over 10% by the program's estimate, so it was run again without the field.", "Cell 6: Its response to a field was very uneven, or off by over 10% by the program's estimate, so it was run again without the field."]}}, "minimum_thermal_conductivity": {"method": "Cahill and Pohl's formula, for comparison, with the speeds of sound from Voigt's averages of VASP's r²SCAN+rVV10 elastic constants. For those a learned potential proposed how the ions follow a strain.", "known_error": "It reads high. For about 35 chalcogenides, the value at 300 K was a median 1.3 times the measured one, and 1.1 to 2.1 for eight in ten. Such cells' Young's moduli average about 14% under the measured ones, so the speeds are probably a little low.", "longitudinal_and_transverse_speeds_km_per_s": [2.26, 1.21], "at_300_k_w_per_m_k": 0.24, "at_high_temperature_w_per_m_k": 0.24}, "thermodynamics": {"method": "Our harmonic sums over the same r²SCAN+rVV10 modes of our DFT code, at constant volume.", "known_error": "They weren't checked against measurements. They leave out anharmonicity, expansion, the glass transition and the configurational entropy.", "heat_capacity_j_per_g_k": {"100 K": 0.168, "150 K": 0.184, "200 K": 0.19, "250 K": 0.194, "300 K": 0.195, "400 K": 0.197, "500 K": 0.198, "600 K": 0.198}, "vibrational_entropy_at_300_k_j_per_k_and_mole_of_atoms": 50.4, "zero_point_energy_mev_per_atom": 17.1}, "vibrations": {"method": "Our sums over the same harmonic r²SCAN+rVV10 modes and Allen–Feldman diffusivities of our DFT code, with the cells pooled. A participation ratio is 1 where all atoms share a mode's energy equally.", "known_error": "They weren't checked against measurements. In four cells of various glasses, VASP's wavenumbers agreed within about 5 cm⁻¹ (root mean square). So small a cell describes the lowest band poorly, and overstates a localised mode's participation ratio.", "columns": ["per cent of the modes", "their mean diffusivity in mm²/s", "per cent of the conductivity at 300 K", "their mean participation ratio at Γ", "per cent of the infrared intensity at Γ, by the Born charges of cell 2"], "by_wavenumber_per_cm": {"0 to 20": [3.7, 0.436, 14.1, 0.4, 2.0], "20 to 40": [13.9, 0.248, 30.5, 0.52, 7.4], "40 to 60": [17.9, 0.166, 26.2, 0.5, 11.8], "60 to 80": [14.4, 0.107, 13.6, 0.39, 12.4], "80 to 100": [7.5, 0.056, 3.7, 0.19, 10.0], "100 to 120": [9.8, 0.05, 4.3, 0.23, 12.4], "120 to 140": [8.4, 0.039, 2.8, 0.21, 13.0], "140 to 160": [11.0, 0.032, 2.9, 0.2, 13.7], "160 to 180": [10.2, 0.02, 1.7, 0.14, 14.0], "180 to 200": [3.2, 0.009, 0.2, 0.07, 3.4]}}, "run_times": ["r²SCAN+rVV10 relaxation, perturbation theory and Allen–Feldman sums in our DFT code, 5 runs (100 atoms): 2,896 to 3,487 s each on 16 vCPUs (AMD EPYC).", "r²SCAN+rVV10 relaxation, perturbation theory with a field and Allen–Feldman sums in our DFT code, 3 runs (100 atoms): 3,024 to 3,334 s each on 16 vCPUs (AMD EPYC)."]}